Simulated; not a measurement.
{"stack_from_the_bottom_up": "Ir(111) | VSi2(0001)", "subject": "The electrical resistance and the adhesion of a clean, sharp join of two conductors, as at the floor of a via in a chip's wiring.", "series": ["Sharp joins with Ir(111) (what changes is the other conductor, and with it the match of the lattices)", "Sharp joins with VSi2(0001) (what changes is the other conductor, and with it the match of the lattices)"], "method": {"structure": "Plane-wave PAW r²SCAN in our DFT code, at 0 K, with a smooth cutoff centred on 570 eV and no spin–orbit coupling. The slab has 30 atoms and 18 Å², with vacuum beyond it and a dipole correction. Its crystals share one plane lattice, at which each bulk was relaxed along the normal. Each lead's outer planes keep that bulk's spacing, and the upper ones move as one block. The rest was relaxed with 40 k-points in the plane and 0.2 eV of Gaussian smearing, with spin. The candidate forms were ranked without spin, and only the lowest few were tried with it.", "search": "The learned potentials PET-MAD-XS and PET-MAD proposed forms, in 405 relaxations and short anneals. Those varied each crystal's translation and twin, and the number of each lead's atoms at its face (by whole formula units), which come from or go to its bulk. 2 of 2 independent searches ended within 0.01 J/m² of PET-MAD's lowest. r²SCAN relaxed 4 forms, and the lowest that kept both leads' crystals whole is given, whose start PET-MAD had put 0.05 J/m² over its own. The faces, their terminations and orientation, and the repeat were chosen, and not searched. The interfaces were kept sharp, so mixing and reaction weren't tried.", "resistance": "Landauer transmission at zero bias between two semi-infinite perfect crystals, from plane-wave PAW DFT in our DFT code, in r²SCAN, PBEsol, LAK (the meta-GGA of Lebeda, Aschebrock and Kümmel) and PBEsol+SOC (with spin–orbit coupling), all on one structure. The junction's potential comes from a slab of 72 atoms, with about 15 Å or more of each crystal, k-points that span 38 Å or more, a Gaussian smearing of 0.1 eV and no search for lower electronic states. Each crystal's potential comes from a bulk run of its own. The plane waves fade out smoothly around 570 eV in r²SCAN, 360 eV in PBEsol, 570 eV in LAK and 360 eV in PBEsol+SOC. The conductance per area, G, is averaged over the electrons' energies at 300 K, with the atoms at rest, and is summed over 290 inequivalent k-points in r²SCAN, on a fixed mesh of 24×24. With G₁ and G₂ the perfect crystals' ballistic conductances, the specific resistance is 1/G − (1/G₁ + 1/G₂)/2, a formula that takes the arriving electrons' directions to be randomised. 1 fΩ m² is 10⁻¹⁵ Ω m².", "adhesion": "The work of adhesion parts two materials. A bare lead is left with a perfect, pure face, for which any atoms come from or go to its bulk. Each half keeps the stack's plane lattice, and was shaken and relaxed by r²SCAN, with no search for reconstructions. The energies are single points with 84 k-points and 0.15 eV of smearing, extrapolated to none, each with a search for lower electronic states, which tries other magnetic orders in r²SCAN only. PBEsol and RPBE use r²SCAN's structures, scaled evenly to their own mean volume of the two leads."}, "checks_and_errors": {"resistance": "This method missed its lab check. On sharp joins of 27 pairs of elemental metals, the main method differed from the resistances measured in cold, mostly sputtered multilayers by a factor of 1.8 on average, with 16 too high, and several off by over threefold. A magnet counted by a quarter of the sum of its two spins' resistances. Without the 4 pairs that mix most in those samples the mean factor was 1.6. Where two pairs' measurements differ by over 75%, it ordered them rightly 83% of the time. Through a layer of h-BN it was many orders of magnitude under the one measurement, whose transferred sheet may not have been in clean contact. We found no usable measurement for a conducting liner, a residue or a compound's join. As a second code, SIESTA with TBtrans repeated 88 of our smaller junctions in PBEsol, on the same structures and by the same formula. Of those, 53 had a liner or residue, and 81 were drawn at random. It gave no result on 2 more. It hadn't finished 2 more. Our DFT code's whole resistance differed from SIESTA's by a median 1.9%, and by at most 17%.", "adhesion": "Works of adhesion missed our lab check, on 12 similar pairs, nearly all with Cu. Clean cells at 0 K differed from the measurements, most of which were made hot, by 99% of their size on average (10 too high).", "our_tests_of_these_stacks": "In 12 stacks, longer leads with refined k-points moved the resistance by under 4%, but by 9% through graphene. In eight, denser k-points moved the work by under 1%. Relaxing 4 Å more of each lead moved the work by up to 3%, and the resistance by up to 4% in six joins and by 5, 9 and 21% through three crystalline films. In 12 joins drawn at random, a search of twice the effort from another seed found a form over 0.01 J/m² lower once, by 0.02 J/m². Another orientation can change both values far more. ", "limits": "A real join is often rough, mixed or contaminated. A small repeat has no widely spaced misfit dislocations, and fixes the crystals' orientation and strain."}, "layers_in_r²SCAN": {"lower Ir": {"crystal": "fcc", "surface_cells": 3, "principal_strains_in_the_plane_percent": [-1.9, -1.9], "strain_along_the_normal_percent": 1.0}, "upper VSi2": {"crystal": "C40", "surface_cells": 1, "principal_strains_in_the_plane_percent": [2.0, 2.0], "strain_along_the_normal_percent": -0.6, "least_angle_between_its_closest_rows_and_those_of_the_crystal_below_deg": 0}, "atoms_added_to_the_lower_and_the_upper_lead's_perfect_face": [0, 0]}, "resistance": {"by_method": {"r²SCAN": {"specific_resistance_fOhm_m2": 2.3, "conductance_per_fOhm_m2": 0.2569, "perfect_crystal's_ballistic_conductance_per_fOhm_m2": {"lower Ir": 1.97, "upper VSi2": 0.373}, "percent_of_channels_reflected": {"lower Ir": 87.0, "upper VSi2": 31.0}, "percent_that_must_reflect_for_want_of_a_channel_at_the_same_wavevector_of_this_cell": {"lower Ir": 81.0, "upper VSi2": 1.0}, "change_in_the_resistance_on_every_other_k_point_percent": -4.3}, "PBEsol": {"specific_resistance_fOhm_m2": 2.17, "conductance_per_fOhm_m2": 0.2726, "perfect_crystal's_ballistic_conductance_per_fOhm_m2": {"lower Ir": 2.0, "upper VSi2": 0.4}, "percent_of_channels_reflected": {"lower Ir": 86.4, "upper VSi2": 31.8}, "percent_that_must_reflect_for_want_of_a_channel_at_the_same_wavevector_of_this_cell": {"lower Ir": 80.0, "upper VSi2": 0.0}, "change_in_the_resistance_on_every_other_k_point_percent": -4.4}, "LAK": {"specific_resistance_fOhm_m2": 2.4, "conductance_per_fOhm_m2": 0.2472, "perfect_crystal's_ballistic_conductance_per_fOhm_m2": {"lower Ir": 1.94, "upper VSi2": 0.36}, "percent_of_channels_reflected": {"lower Ir": 87.2, "upper VSi2": 31.3}, "percent_that_must_reflect_for_want_of_a_channel_at_the_same_wavevector_of_this_cell": {"lower Ir": 82.0, "upper VSi2": 1.0}, "change_in_the_resistance_on_every_other_k_point_percent": -4.2}, "PBEsol+SOC": {"specific_resistance_fOhm_m2": 2.18, "conductance_per_fOhm_m2": 0.2705, "perfect_crystal's_ballistic_conductance_per_fOhm_m2": {"lower Ir": 1.89, "upper VSi2": 0.4}, "percent_of_channels_reflected": {"lower Ir": 85.7, "upper VSi2": 32.4}, "percent_that_must_reflect_for_want_of_a_channel_at_the_same_wavevector_of_this_cell": {"lower Ir": 79.0, "upper VSi2": 0.0}, "change_in_the_resistance_on_every_other_k_point_percent": -2.3}}, "range_across_methods_as_percent_of_their_mean": 10.1, "what_it_adds_to_a_via_of_10_by_10_nm_in_r²SCAN_ohm": 23.0, "specific_resistance_if_the_join_scattered_every_electron_at_random_from_r²SCAN's_leads_fOhm_m2": 1.6}, "adhesion": {"lower Ir | upper VSi2": {"work_of_adhesion_J_m2": {"r²SCAN": 4.9, "PBEsol": 5.29, "RPBE": 4.28}, "work_functions_of_the_parted_faces_in_r²SCAN_eV": {"lower half": 5.59, "upper half": 4.08}}}, "with_copper_for_comparison": {"Cu(111) | Ir(111)": {"specific_resistance_fOhm_m2": {"r²SCAN": 0.486, "PBEsol": 0.488, "LAK": 0.503, "PBEsol+SOC": 0.496}, "work_of_adhesion_J_m2": {"r²SCAN": 3.39, "PBEsol": 3.57, "RPBE": 2.62}}, "Cu(111) | VSi2(0001)": {"specific_resistance_fOhm_m2": {"r²SCAN": 3.02, "PBEsol": 3.02, "LAK": 2.98}, "work_of_adhesion_J_m2": {"r²SCAN": 2.7, "PBEsol": 3.13, "RPBE": 2.16}, "notes": ["These resistances are without spin. "]}}, "bonds_and_charges_in_r²SCAN": {"lower Ir | upper VSi2": {"spacing_of_the_two_first_layers_A": 2.1, "their_ranges_of_heights_A": [0.37, 0.02], "pairs_of_the_two_materials": {"Ir-Si": {"shortest_A": 2.34, "within_3.02_A": {"per_nm2": 21.6, "mean_A": 2.44}}, "Ir-V": {"shortest_A": 2.6, "within_3.43_A": {"per_nm2": 21.6, "mean_A": 2.79}}}, "atoms_at_the_interface": {"lower Ir": {"Ir": {"atoms": 3, "mean_bader_charge_e": -0.54, "mean_hirshfeld_moment_muB": 0.0}}, "upper VSi2": {"V": {"atoms": 1, "mean_bader_charge_e": 1.04, "mean_hirshfeld_moment_muB": 0.05}, "Si": {"atoms": 2, "mean_bader_charge_e": 0.29, "mean_hirshfeld_moment_muB": 0.0}}}}, "the leads' deeper relaxed planes": {"lower Ir": {"Ir": {"atoms": 6, "mean_bader_charge_e": 0.0, "mean_hirshfeld_moment_muB": 0.0}}, "upper VSi2": {"V": {"atoms": 2, "mean_bader_charge_e": 0.89, "mean_hirshfeld_moment_muB": 0.08}, "Si": {"atoms": 4, "mean_bader_charge_e": -0.45, "mean_hirshfeld_moment_muB": 0.0}}}, "net_bader_charge_e_per_nm2": {"lower Ir": -8.8, "upper VSi2": 8.8}}, "notes": ["r²SCAN found moments of up to 1.6 μB in the stack and 1.7 μB in the upper half, counting the slab's far faces.", "PBEsol found moments of up to 1.1 μB in the stack and 1.2 μB in the upper half, counting the slab's far faces.", "RPBE found moments of up to 1.4 μB in the stack and 1.4 μB in the upper half, counting the slab's far faces."], "structure": {"about": "The relaxed slab. Its first 6 atoms and its next 6 are perfect crystal, which the lower and the upper lead continue.", "cell_A": [[4.6194, 0.0, 0.0], [-2.3097, 4.0006, 0.0], [0.0, 0.0, 33.0]], "atoms_A": [["Ir", -0.77, 1.334, 8.742], ["Ir", 1.54, 0.0, 8.742], ["Ir", 1.54, 2.667, 8.742], ["Ir", -1.54, 2.667, 6.5], ["Ir", 0.77, 1.334, 6.5], ["Ir", 3.08, 0.0, 6.5], ["V", 0.357, 0.612, 23.935], ["Si", 2.667, 1.91, 23.935], ["Si", 0.357, 3.315, 23.935], ["V", -0.798, 2.612, 26.03], ["Si", 1.543, 1.261, 26.03], ["Si", 1.481, 3.963, 26.03], ["Ir", 3.834, 1.298, 15.42], ["Ir", -0.788, 3.97, 15.419], ["Ir", 1.523, 2.627, 15.794], ["Ir", -1.549, 2.68, 13.198], ["Ir", 0.778, 1.354, 13.214], ["Ir", 3.093, 0.0, 13.192], ["Ir", 0.004, 0.004, 10.951], ["Ir", -0.001, 2.669, 10.969], ["Ir", 2.312, 1.335, 10.975], ["V", 0.354, 0.615, 17.66], ["Si", 2.748, 1.864, 17.64], ["Si", 0.277, 3.368, 17.639], ["V", -0.797, 2.613, 19.735], ["Si", 1.544, 1.273, 19.741], ["Si", 1.479, 3.953, 19.739], ["V", 1.513, 2.614, 21.843], ["Si", -0.771, 3.964, 21.837], ["Si", 3.795, 1.262, 21.836]]}, "run_times": ["r²SCAN relaxation of a bulk crystal, in our DFT code (1 atoms): 6 s on 8 vCPUs (AMD EPYC).", "r²SCAN relaxation of a bulk crystal, in our DFT code (9 atoms): 25 s on 16 vCPUs (Intel Xeon).", "r²SCAN relaxation of the bulk crystals on their common plane lattice, in our DFT code (9 atoms): 23 s on 16 vCPUs (AMD EPYC).", "search for the stack's forms with the learned potentials PET-MAD-XS and PET-MAD, 2 runs (30 atoms): 152 to 185 s each on 16 vCPUs (AMD EPYC, Intel Xeon).", "r²SCAN relaxation of the stack, in our DFT code, 5 runs (30 atoms): 93 to 1,167 s each on 16 vCPUs (AMD EPYC, Intel Xeon).", "r²SCAN single point, in our DFT code, 5 runs (15 to 30 atoms): 117 to 1,175 s each on 16 vCPUs (AMD EPYC, Intel Xeon).", "r²SCAN relaxation of one of the parted halves, in our DFT code, 3 runs (15 atoms): 24 to 172 s each on 16 vCPUs (AMD EPYC, Intel Xeon).", "PBEsol relaxation of a bulk crystal, in our DFT code (1 atoms): 5 s on 8 vCPUs (AMD EPYC).", "PBEsol relaxation of a bulk crystal, in our DFT code (9 atoms): 17 s on 16 vCPUs (AMD EPYC).", "PBEsol single point, in our DFT code, 3 runs (15 to 30 atoms): 67 to 209 s each on 16 vCPUs (AMD EPYC, Intel Xeon).", "RPBE relaxation of a bulk crystal, in our DFT code (1 atoms): 5 s on 8 vCPUs (AMD EPYC).", "RPBE relaxation of a bulk crystal, in our DFT code (9 atoms): 15 s on 16 vCPUs (AMD EPYC).", "RPBE single point, in our DFT code, 3 runs (15 to 30 atoms): 89 to 176 s each on 16 vCPUs (AMD EPYC, Intel Xeon).", "r²SCAN transmission in our DFT code (72 atoms): 544 s on 16 vCPUs (Intel Xeon).", "PBEsol transmission in our DFT code (72 atoms): 512 s on 16 vCPUs (Intel Xeon).", "LAK transmission in our DFT code (72 atoms): 715 s on 16 vCPUs (Intel Xeon).", "PBEsol+SOC transmission in our DFT code (72 atoms): 1,598 s on 32 vCPUs (Intel Xeon)."]}